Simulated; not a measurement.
{"formula": "Y3FeAl3Sn2", "space_group": "P-62m", "property": "magnetic ground state among collinear orders", "method": {"name": "r²SCAN", "program": "dft", "known_error": "On metals of V to Ni other than oxides and halides in our tests, it told rightly whether a magnet has a net moment or is an antiferromagnet in 82 of 96, made strong magnets' net moments 14% too large on average, and gave moments to 13 of 22 that have no magnetic order. Its competing phases and elements may have used any of our builds. Put on one zero, their energies agreed within 0.13 meV per atom in nine of ten, but about one magnetic run in fifty ended in another state."}, "notes": ["The moments are spins alone, and a site's is that within a sphere whose radius is about 0.4 of its atom's shortest bond.", "The values with spin–orbit coupling rest on a further run, with no atom moved and the spins started along c. All the others leave it out.", "r²SCAN puts the magnetic metals Cr, Fe and Co too low in energy beside many of their compounds, so one that has been made can seem unstable, most of all where that element is among its competing phases.", "Plain r²SCAN's moments in the antiferromagnetic metals that we tested were about right where the measured ones are large, but 1 to 2 μB too high where those are about 2 μB or less. Plain r²SCAN also gives moments, small or large, to many metals that have no magnetic order."], "values": {"magnetic_order": "antiferromagnetic", "kind_of_order_is_decided_in_this_method": true, "net_moment_μB_per_formula_unit": 0.0, "site_moments_μB": {"Y": [0.06, -0.06], "Fe": [2.14, -2.14]}, "with_spin_orbit": {"sizes_of_spin_moments_μB": {"Fe": 2.14}}, "without_it_on_the_same_k_points": {"sizes_of_spin_moments_μB": {"Fe": 2.15}}}, "structure": {"cell": {"a": 7.255, "c": 4.29}, "sites": [["Y", "3f", 0.3904, 0, 0], ["Fe", "1a", 0, 0, 0], ["Al", "3g", 0.7838, 0, 0.5], ["Sn", "2d", "1/3", "2/3", 0.5]], "relaxed_in": "r²SCAN", "starting_structure": "a calculated one from the Alexandria database"}, "ground_state": {"method": "r²SCAN", "program": "dft", "energy_above_hull_meV_per_atom": 64}, "notes_on_the_results": {"notes": ["Spins are opposed in all of the Fe–Fe pairs at 4.29 Å. The spins form alternating (001) layers, 4.3 Å apart.", "This is the lowest state found from seven collinear starts. With the two compared states relaxed and with the full k-points, this state lies 205 meV per Fe below the state without moments."]}}